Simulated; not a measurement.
{"formula": "Cs3NaMnCl6", "space_group": "R-3c", "property": "Bader charges", "method": {"name": "r²SCAN+U+rVV10 (U = 1.7 eV on Mn), with Bader's analysis of the density", "program": "our DFT code", "known_error": "In our tests on over 100 crystals, our DFT code's and VASP's mean charges of an element differed by 0.01 e in the median, and by about 0.3 e at most, in perchlorates, where our DFT code's match a calculation with all the electrons."}, "notes": ["A Bader charge is not an oxidation state: in a salt it's usually smaller, and in an alloy it also counts how the atoms share the space.", "Our own script averages the atoms' charges, and gives any maximum of the density on a bond between two like atoms of a non-metal or metalloid to those atoms.", "The remaining notes are on the crystal's structure and ground state.", "In our tests on five chlorides and bromides, the gap in r²SCAN with a U was up to 1.5 eV too narrow.", "r²SCAN+U+rVV10 can choose the wrong magnetic order, or give one to a crystal that really has none."], "caution": "The crystal's structure or ground state is in some doubt; see the notes after the results.", "values": {"mean_charges_e": {"Cs": 0.86, "Na": 0.89, "Mn": 1.45, "Cl": -0.82}, "mean_basin_volumes_Å3": {"Cs": 37.1, "Na": 9.7, "Mn": 11.4, "Cl": 33.6}}, "structure": {"cell": {"a": 12.96, "c": 14.111}, "sites": [["Cs", "18e", 0.3755, 0, 0.25], ["Na", "6a", 0, 0, 0.25], ["Mn", "6b", 0, 0, 0], ["Cl", "36f", 0.0232, 0.1672, 0.389]], "relaxed_in": "r²SCAN+U+rVV10 (U = 1.7 eV on Mn)", "starting_structure": "a guess, made by putting other elements into another crystal's structure, and relaxing or resizing it with learned potentials"}, "ground_state": {"method": "r²SCAN+U+rVV10", "program": "our DFT code", "energy_above_hull_meV_per_atom": 4, "magnetic_order": "antiferromagnetic", "kind_of_order_is_decided_in_this_method": false}, "notes_on_the_results": {"notes": ["The basins leave out 2% of the cell, where the density is under 0.001 electrons per bohr³.", "The remaining notes are on the crystal's structure and ground state.", "The magnetic order is undecided, since the lowest states are too close to rank with confidence. The spins lie 7.1 Å or more apart and hardly couple, so they would be paramagnetic at all but the lowest temperatures.", "The gap depends on the order: in r²SCAN+U+rVV10 and on the same k-points, another state, with a net moment of 5.0 μB per formula unit, has a gap that is 0.15 eV narrower."]}, "run_times": {"this_property": ["Our DFT code, r²SCAN+U+rVV10 single point with Bader charges (22 atoms, 54 k-points, spin-polarised): 48 s on 16 vCPUs (Intel Xeon)."]}}